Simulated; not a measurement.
{"series": "Ru adatoms on W(110), with a pseudomorphic cap beneath them", "what_changes": "the cap", "about": "These values are gathered from the members' own records, and the series may have further members that aren't given here. A pair of members is compared in the methods that have both. The methods disagree on it if two put it in opposite orders, each by more than any stated margin, and it's otherwise too close to tell if one is within that margin. Signs are counted likewise. A percentage is null where the mean size is within the margin. Agreement between methods doesn't show that they're right.", "quantities": [{"quantity": "barrier for hopping, in the easiest direction, in eV", "methods_and_checks": [{"for": ["none"], "about": "Plane-wave PAW in the DFT code. Sites and paths were searched on a learned potential that was corrected to each member's first method, and were converged in every semilocal one, while any hybrid's values are single points. A barrier for hopping is the highest saddle on the lowest route that was found from the adatom's lowest site to a copy of it, less that site's energy. On flat faces, mostly of metals, r²SCAN+rVV10's barriers have a median error of 26% against 87 measurements, which misses our mark of 20%."}, {"for": ["1 Nb layer", "2 Nb layers", "1 Mo layer", "2 Mo layers", "1 Pd layer", "2 Pd layers", "1 Ag layer", "2 Ag layers", "1 Ta layer", "2 Ta layers", "1 Pt layer", "1 Au layer"], "about": "Plane-wave PAW in the DFT code. Sites and paths were searched on a learned potential that was corrected to each member's first method, and were converged in every semilocal one, while any hybrid's values are single points. A barrier for hopping is the highest saddle on the lowest route that was found from the adatom's lowest site to a copy of it, less that site's energy. On flat faces, mostly of metals, r²SCAN+rVV10's barriers have a median error of 26% against 87 measurements, which misses our mark of 20%. No strained, capped, alloyed or partly covered metal was among them."}], "members": [{"member": "none", "r²SCAN+rVV10": 0.876, "PBEsol": 0.876, "RPBE": 0.814}, {"member": "1 Nb layer", "r²SCAN+rVV10": 0.601, "PBEsol": 0.636, "RPBE": 0.587}, {"member": "2 Nb layers", "r²SCAN+rVV10": 0.386, "PBEsol": 0.42, "RPBE": 0.389}, {"member": "1 Mo layer", "r²SCAN+rVV10": 0.741, "PBEsol": 0.745, "RPBE": 0.69}, {"member": "2 Mo layers", "r²SCAN+rVV10": 0.735, "PBEsol": 0.754, "RPBE": 0.695}, {"member": "1 Pd layer", "r²SCAN+rVV10": 0.401, "PBEsol": 0.522, "RPBE": 0.364}, {"member": "2 Pd layers", "note": "Its own record lists a doubt, and the adatom is only metastable on the surface.", "r²SCAN+rVV10": 0.814, "RPBE": 0.718}, {"member": "1 Ag layer", "note": "Its own record lists a doubt.", "r²SCAN+rVV10": 0.279, "PBEsol": 0.379, "RPBE": 0.231}, {"member": "2 Ag layers", "note": "Its own record lists a doubt.", "RPBE": 0.319}, {"member": "1 Ta layer", "r²SCAN+rVV10": 0.722, "PBEsol": 0.742, "RPBE": 0.697}, {"member": "2 Ta layers", "r²SCAN+rVV10": 0.622, "PBEsol": 0.638, "RPBE": 0.613}, {"member": "1 Pt layer", "r²SCAN+rVV10": 0.531, "PBEsol": 0.644, "RPBE": 0.48}, {"member": "1 Au layer", "r²SCAN+rVV10": 0.45, "PBEsol": 0.529, "RPBE": 0.393}], "agreement": {"margin": 0.02, "all methods": {"on_each_member's_sign": {"agree": 12, "disagree": 0}, "on_each_pair's_order": {"agree": 57, "disagree": 1, "too_close_to_tell": 8}}, "r²SCAN+rVV10 against RPBE": {"on_each_member's_sign": {"agree": 12, "disagree": 0}, "on_each_pair's_order": {"agree": 61, "disagree": 0, "too_close_to_tell": 5}, "mean_difference": 0.0406, "mean_absolute_difference_as_percent_of_the_mean_size": 7.4, "mean_absolute_difference_in_changes_between_members_as_percent_of_their_mean_size": 14.7}, "PBEsol against RPBE": {"on_each_member's_sign": {"agree": 11, "disagree": 0}, "on_each_pair's_order": {"agree": 46, "disagree": 1, "too_close_to_tell": 8}, "mean_difference": 0.0847, "mean_absolute_difference_as_percent_of_the_mean_size": 15.7, "mean_absolute_difference_in_changes_between_members_as_percent_of_their_mean_size": 28.7}}}, {"quantity": "adsorption energy, in eV", "methods_and_checks": ["Plane-wave PAW in the DFT code. Sites and paths were searched on a learned potential that was corrected to each member's first method, and were converged in every semilocal one, while any hybrid's values are single points. An adsorption energy is from the clean slab and the free atom, and is negative where the atom binds. Against 26 measured adsorption energies of metal atoms, nearly all on metals, r²SCAN+rVV10's median error is 26% (0.53 eV; always guessing the measured median gives 15%), and it binds too strongly in 21. That misses our mark of 10%."], "members": [{"member": "none", "r²SCAN+rVV10": -6.701, "PBEsol": -7.64, "RPBE": -6.224}, {"member": "1 Nb layer", "r²SCAN+rVV10": -6.258, "PBEsol": -7.203, "RPBE": -5.862}, {"member": "2 Nb layers", "r²SCAN+rVV10": -5.848, "PBEsol": -6.811, "RPBE": -5.483}, {"member": "1 Mo layer", "r²SCAN+rVV10": -6.205, "PBEsol": -7.194, "RPBE": -5.755}, {"member": "2 Mo layers", "r²SCAN+rVV10": -6.152, "PBEsol": -7.136, "RPBE": -5.715}, {"member": "1 Ru layer", "note": "Its own record lists a doubt. In r²SCAN+rVV10 its slab has a lower, reconstructed top layer, from which any adsorption energy counts.", "PBEsol": -6.4, "r²SCAN+rVV10": -5.379, "RPBE": -4.827}, {"member": "1 Pd layer", "r²SCAN+rVV10": -3.596, "PBEsol": -4.245, "RPBE": -2.878}, {"member": "2 Pd layers", "note": "Its own record lists a doubt, and the adatom is only metastable on the surface.", "r²SCAN+rVV10": -4.568, "PBEsol": -5.198, "RPBE": -3.741}, {"member": "1 Ag layer", "note": "Its own record lists a doubt.", "r²SCAN+rVV10": -3.213, "PBEsol": -3.734, "RPBE": -2.46}, {"member": "2 Ag layers", "note": "Its own record lists a doubt.", "r²SCAN+rVV10": -2.9, "PBEsol": -3.396, "RPBE": -2.247}, {"member": "1 Ta layer", "r²SCAN+rVV10": -6.578, "PBEsol": -7.471, "RPBE": -6.106}, {"member": "2 Ta layers", "r²SCAN+rVV10": -6.639, "PBEsol": -7.44, "RPBE": -6.149}, {"member": "1 Pt layer", "r²SCAN+rVV10": -4.229, "PBEsol": -4.849, "RPBE": -3.47}, {"member": "1 Au layer", "r²SCAN+rVV10": -3.616, "PBEsol": -4.11, "RPBE": -2.806}], "agreement": {"margin": 0.02, "all methods": {"on_each_member's_sign": {"agree": 14, "disagree": 0}, "on_each_pair's_order": {"agree": 88, "disagree": 1, "too_close_to_tell": 2}}, "PBEsol against r²SCAN+rVV10": {"on_each_member's_sign": {"agree": 14, "disagree": 0}, "on_each_pair's_order": {"agree": 88, "disagree": 1, "too_close_to_tell": 2}, "mean_difference": -0.782, "mean_absolute_difference_as_percent_of_the_mean_size": 15.2, "mean_absolute_difference_in_changes_between_members_as_percent_of_their_mean_size": 14.5}, "RPBE against r²SCAN+rVV10": {"on_each_member's_sign": {"agree": 14, "disagree": 0}, "on_each_pair's_order": {"agree": 90, "disagree": 0, "too_close_to_tell": 1}, "mean_difference": 0.583, "mean_absolute_difference_as_percent_of_the_mean_size": 11.4, "mean_absolute_difference_in_changes_between_members_as_percent_of_their_mean_size": 11.8}}}, {"quantity": "barrier for exchange with a surface atom, in eV", "methods_and_checks": ["Plane-wave PAW in the DFT code. Sites and paths were searched on a learned potential that was corrected to each member's first method, and were converged in every semilocal one, while any hybrid's values are single points. In an exchange the adatom takes a surface atom's place, and that atom becomes the adatom. On flat faces, mostly of metals, r²SCAN+rVV10's barriers have a median error of 26% against 87 measurements, which misses our mark of 20%. No strained, capped, alloyed or partly covered metal was among them."], "members": [{"member": "2 Pd layers", "note": "Its own record lists a doubt, and the adatom is only metastable on the surface.", "r²SCAN+rVV10": 0.71, "RPBE": 0.668}, {"member": "1 Ag layer", "note": "Its own record lists a doubt.", "r²SCAN+rVV10": 0.793, "PBEsol": 0.837, "RPBE": 0.44}, {"member": "2 Ag layers", "note": "Its own record lists a doubt.", "r²SCAN+rVV10": 0.803, "PBEsol": 0.853, "RPBE": 0.468}, {"member": "1 Au layer", "r²SCAN+rVV10": 0.597, "PBEsol": 0.687, "RPBE": 0.3}], "agreement": {"margin": 0.02, "all methods": {"on_each_member's_sign": {"agree": 4, "disagree": 0}, "on_each_pair's_order": {"agree": 3, "disagree": 2, "too_close_to_tell": 1}}, "RPBE against r²SCAN+rVV10": {"on_each_member's_sign": {"agree": 4, "disagree": 0}, "on_each_pair's_order": {"agree": 3, "disagree": 2, "too_close_to_tell": 1}, "mean_difference": -0.257, "mean_absolute_difference_as_percent_of_the_mean_size": 35.4, "mean_absolute_difference_in_changes_between_members_as_percent_of_their_mean_size": 138.5}, "PBEsol against r²SCAN+rVV10": {"on_each_member's_sign": {"agree": 3, "disagree": 0}, "on_each_pair's_order": {"agree": 2, "disagree": 0, "too_close_to_tell": 1}, "mean_difference": 0.0613, "mean_absolute_difference_as_percent_of_the_mean_size": 8.4, "mean_absolute_difference_in_changes_between_members_as_percent_of_their_mean_size": 22.3}}}]}